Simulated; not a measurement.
{"formula": "MnAsS", "space_group": "Pmn2_1", "property": "magnetic ground state among collinear orders", "method": {"name": "r²SCAN", "program": "dft", "known_error": "On metals of V to Ni other than oxides and halides in our tests, it told rightly whether a magnet has a net moment or is an antiferromagnet in 82 of 96, made strong magnets' net moments 14% too large on average, and gave moments to 13 of 22 that have no magnetic order. Its competing phases and elements may have used one too. Put on one zero, their energies agreed within 0.13 meV per atom in nine of ten, but about one magnetic run in fifty ended in another state."}, "notes": ["The moments are spins alone, and a site's is that within a sphere whose radius is about 0.4 of its atom's shortest bond.", "r²SCAN can give a metal moments that are too large, or that the real one lacks, and can choose the wrong order.", "r²SCAN's large moments on Mn made several metals' volumes over 5% too large in our tests."], "caution": "Some of these results are doubtful; see the notes after them.", "structure": {"cell": {"a": 3.696, "b": 4.997, "c": 6.098}, "sites": [["Mn", "2a", 0, 0.2307, 0], ["As", "2a", 0, 0.4391, 0.3862], ["S", "2a", 0, 0.0742, 0.615]], "relaxed_in": "r²SCAN", "starting_structure": "a calculated one from the Alexandria database"}, "values": {"magnetic_order": "antiferromagnetic", "kind_of_order_is_decided_in_this_method": true, "net_moment_μB_per_formula_unit": 0.0, "site_moments_μB": {"Mn": [3.79, -3.79], "As": [0.16, -0.16]}, "list_of_orders": [{"order": "the ground state's order (spins opposed in none of the Mn–Mn pairs at 3.73 Å, all at 4.28 Å and all at 5.03 Å)", "energy_meV_per_magnetic_atom": -6.5}, {"order": "parallel spins", "energy_meV_per_magnetic_atom": 0}, {"order": "spins opposed in half of the Mn–Mn pairs at 3.73 Å, 3/4 at 4.28 Å and all at 5.03 Å", "energy_meV_per_magnetic_atom": 41}, {"order": "spins opposed in half of the Mn–Mn pairs at 3.73 Å, 1/4 at 4.28 Å and none at 5.03 Å", "energy_meV_per_magnetic_atom": 46}, {"order": "spins opposed in all of the Mn–Mn pairs at 3.73 Å, half at 4.28 Å and all at 5.03 Å", "energy_meV_per_magnetic_atom": 85}]}, "ground_state": {"method": "r²SCAN", "program": "dft", "energy_above_hull_meV_per_atom": 219}, "notes_on_the_results": {"notes": ["By their coarse meshes of k-points, the list's energies can be several meV off.", "The crystal's relaxation moved far from the starting structure.", "Another structure of this formula, one built by analogy with a form of CoAsS, in space group Pca2_1, lies 10 meV per atom below the crystal.", "Spins are parallel out to 3.70 Å, and opposed in all of the Mn–Mn pairs at 4.25 Å and in none at 4.47 Å. The spins form (010) layers 2.3 to 2.7 Å apart, two up and two down.", "This is the lowest state found from 17 collinear starts. The list's distances and energies, per Mn, are from rougher runs with fewer k-points, on the structure relaxed from parallel spins. With the two compared states relaxed and with the full k-points, this state lies 19.3 meV per Mn below parallel spins. The list leaves out further states, from +63 up."]}}